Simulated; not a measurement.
{"formula": "LuHfF7", "space_group": "P2_1", "property": "relaxed structure and formation energy", "method": {"name": "r²SCAN", "program": "dft", "known_error": "On oxides and halides in our tests, it missed measured formation enthalpies by 0.07 eV per atom and volumes by 1% on average. Its competing phases and elements may have used any of our builds. Put on one zero, their energies agreed within 0.13 meV per atom in nine of ten, but about one magnetic run in fifty ended in another state."}, "notes": ["A learned potential took the relaxation's first steps, and DFT finished it. No distortion of lower symmetry was looked for, except any that an order of spins or orbitals brings, so the crystal may be unstable against one.", "The values with spin–orbit coupling rest on a further run, with no atom moved. All the others leave it out.", "The hull is built from a list of measured and predicted phases of these elements, in the same method. Most of those were relaxed by a learned potential and then loosely by DFT, which in a few left the potential's cell as it was.", "In our tests the cohesive energies of 22 transition metals missed by 0.4 eV per atom on average, and a compound carries its elements' errors in proportion.", "A label such as F1 counts that element's sites, in the structure's order.", "The formation energy is relative to hcp Lu (ferromagnetic in r²SCAN, unlike the real metal; the moments lower that metal by about 25 meV per Lu atom), hcp Hf and F₂ molecules.", "Our list of phases has no other structure of this formula, so none was compared.", "r²SCAN puts Lu's filled 4f levels above fluorine's 2p band, so a fluoride's gap can be too narrow in r²SCAN. In our tests two Lu fluorides' gaps lay 1.2 to 1.3 eV under those with Y in place of Lu, against 0.2 to 0.3 in HSE06.", "The gap of a halide in r²SCAN is typically 25 to 35% too narrow, by our tests.", "With spin–orbit coupling a gap in r²SCAN is usually too narrow, so it needn't be nearer the real one than the gap without."], "values": {"formation_energy_eV_per_atom": -4.205, "energy_above_hull_meV_per_atom": 14, "cohesive_energy_eV_per_atom": 6.08, "band_gap_eV": 7.28, "gap_is_direct": true, "least_direct_gap_eV": 7.28, "density_g_per_cm3": 6.04, "volume_Å3_per_atom": 14.86, "magnetic_order": "none", "formation_energy_with_spin_orbit_eV_per_atom": -4.2, "band_gap_with_spin_orbit_eV": 6.58, "least_direct_gap_with_spin_orbit_eV": 6.59, "dimensions_of_bonding": 3, "is_polar": true, "nearest_neighbours_Å": {"Hf–F": 1.99, "Lu–F": 2.13}, "neighbours": {"Lu": "8 F at 2.13 to 2.34 Å", "Hf": "6 F (1 at 1.99, 3 at 2.00 and 2 at 2.01 Å) [HfF₆ octahedron, angles 85 to 94°]", "F1": "2 Lu at 2.13 and 2.16 Å (164° apart)", "F2, F3, F4, F5, F6 and F7": "1 Hf at 1.99 to 2.01 Å and 1 Lu at 2.19 to 2.34 Å"}, "lowest_mixture_of_other_formulas": [{"formula": "LuHf3F15", "space_group": "P-1", "share_of_atoms": 0.704, "formation_energy_eV_per_atom": -4.146, "structure_is_by_analogy": true}, {"formula": "LuF3", "space_group": "Pnma", "share_of_atoms": 0.296, "formation_energy_eV_per_atom": -4.392, "structure_is_by_analogy": true}], "energy_above_that_mixture_meV_per_atom": 14}, "structure": {"cell": {"a": 5.943, "b": 5.695, "c": 8.114, "beta": 103.18}, "sites": [["Lu", "2a", 0.1511, 0, 0.1869], ["Hf", "2a", 0.3171, 0.9932, 0.7263], ["F", "2a", 0.033, 0.2882, 0.0157], ["F", "2a", 0.0682, 0.2345, 0.7081], ["F", "2a", 0.0997, 0.7197, 0.7099], ["F", "2a", 0.2661, -0.0017, 0.4748], ["F", "2a", 0.3651, 0.9928, 0.9779], ["F", "2a", 0.4328, 0.2541, 0.264], ["F", "2a", 0.4282, 0.7317, 0.2542]], "relaxed_in": "r²SCAN", "before_relaxation": {"source": "a calculated one from the Materials Project", "space_group": "P2_1", "cell": {"a": 5.875, "b": 5.578, "c": 8.031, "beta": 102.89}, "sites": [["Lu", "2a", 0.153, 0, 0.1854], ["Hf", "2a", 0.3138, 0.99, 0.7261], ["F", "2a", 0.0375, 0.3012, 0.0213], ["F", "2a", 0.0427, 0.2083, 0.7113], ["F", "2a", 0.1196, 0.6936, 0.7182], ["F", "2a", 0.2554, 0.0004, 0.4739], ["F", "2a", 0.3686, 0.9975, 0.9795], ["F", "2a", 0.4221, 0.2649, 0.2687], ["F", "2a", 0.4454, 0.7474, 0.2586]]}}, "notes_on_the_results": {"notes": ["Through its 8 F, Lu shares corners with 2 Lu and 6 Hf. Through its 6 F, Hf shares corners with 6 Lu.", "No moments survive from a start with parallel spins.", "The band gap is direct, at Γ."]}, "run_times": {"relaxation_and_ground_state": ["The learned potential PET-MAD, first guess at the structure, which DFT may not use (18 atoms): 15 s on 4 vCPUs (Intel Xeon).", "r²SCAN single point, 2 runs (18 atoms): 20 s (24 k-points) and 46 s (36 k-points, spin-polarised) on 4 vCPUs (Intel Xeon).", "r²SCAN single point (18 atoms, 160 k-points): 27 s on 16 vCPUs (Intel Xeon).", "r²SCAN relaxation (18 atoms, 36 k-points, 7 steps): 17 s on 16 vCPUs (Intel Xeon).", "r²SCAN single point with band energies (18 atoms, 36 k-points, bands at 99 k-points): 21 s on 16 vCPUs (Intel Xeon).", "r²SCAN single point with band energies (18 atoms, 36 k-points, bands at 5 k-points): 29 s on 4 vCPUs (Intel Xeon).", "r²SCAN+SOC single point with band energies, 2 runs (18 atoms, 24 k-points): 37 s (bands at 12 k-points) and 40 s (with a search for the band edges over many further k-points) on 16 vCPUs (Intel Xeon).", "Together these used 45 vCPU-minutes."]}}